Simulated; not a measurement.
{"formula": "GeSe2", "space_group": "P2_1/c", "property": "point defect", "of": {"defect": "Al on Ge's site", "site": ["Ge", "4e", 0.326, 0.6903, 0.2269]}, "method": {"name": "r²SCAN+rVV10 supercell at one k-point, searched from several starting structures in PBEsol, corrected for its size, and set against HSE06's band edges, with the energies of the states that are stable or nearly so from a larger supercell of 192 atoms", "program": "VASP 6.6.1, with our DFT code for the band edges and the permittivity, and pydefect 0.10.1 for the correction", "known_error": "Twenty-four acceptors' levels were 0.26 eV from measured ones on average, and mostly too deep, and localised holes were up to 0.8 eV too deep; formation energies were 0.5 eV off for Schottky and Frenkel pairs, nearly all in halides, and a like calculation of neutral oxygen vacancies was 0.8 eV off; those tests had no larger supercell, with which 21 acceptors' error fell from 0.22 to 0.16 eV."}, "notes": ["The remaining notes are on the crystal's structure and ground state.", "A real form can lie above another if it is made at high pressure or temperature. DFT can also misrank two forms, as r²SCAN puts rutile above anatase, and hcp Co above bcc.", "The gap in r²SCAN+rVV10 is typically 20 to 30% too narrow, by our tests."], "caution": "Some of these results are doubtful; see the notes after them.", "structure": {"cell": {"a": 7.035, "b": 16.937, "c": 11.844, "beta": 90.84}, "sites": [["Ge", "4e", 0.1708, 0.1492, 0.2772], ["Ge", "4e", 0.1592, 0.5005, 0.2994], ["Ge", "4e", 0.342, 0.1537, 0.7216], ["Ge", "4e", 0.326, 0.6903, 0.2269], ["Se", "4e", 0.0824, 0.6605, 0.0948], ["Se", "4e", 0.1585, 0.2449, 0.1334], ["Se", "4e", 0.174, 0.0223, 0.1927], ["Se", "4e", 0.2296, 0.116, 0.9019], ["Se", "4e", 0.2774, 0.0358, 0.6195], ["Se", "4e", 0.326, 0.6775, 0.791], ["Se", "4e", 0.3278, 0.6071, 0.3863], ["Se", "4e", 0.4259, 0.1705, 0.4034]], "relaxed_in": "r²SCAN+rVV10", "starting_structure": "a calculated one from the Materials Project"}, "values": {"host_band_gap_eV": 2.44, "stable_charges": [1, 0, -1], "transition_levels": [{"charges": "+1/0", "above_valence_band_eV": null, "below_conduction_band_eV": null}, {"charges": "0/-1", "above_valence_band_eV": 0.6, "below_conduction_band_eV": 1.84, "kind": "hole localised at the defect"}], "formation_energy_with_fermi_level_at_valence_band_top_eV": {"+1": 0.71, "0": 0.83, "-1": 1.43}, "formation_energy_with_fermi_level_in_mid_gap_eV": 0.21, "growth_for_these_energies": {"favours_the_defect": "most", "chemical_potentials_from_elements_at_0_K_eV": {"Al": -2.44, "Ge": -0.83}, "in_equilibrium_with": ["solid Ge₄Se₉ from the Materials Project", "solid Al₂Se₃ from the Materials Project"]}, "unpaired_electrons": {"+1": 0, "0": 1, "-1": 0}, "capture_of_a_carrier": {"charge_before": 0, "captures": "electron", "zero_phonon_line_eV": 1.84, "relaxation_energy_eV": 0.25, "mean_phonon_energy_meV": 29, "huang_rhys_factor": 8.5, "classical_barrier_to_nonradiative_capture_eV": 2.56, "emission_peak_if_radiative_eV": 1.59, "emission_width_at_300_K_eV": 0.28}}, "ground_state": {"method": "r²SCAN+rVV10", "program": "our DFT code", "energy_above_hull_meV_per_atom": 9, "magnetic_order": "none"}, "notes_on_the_results": {"notes": ["Charges from +1 to −1 were calculated, in a supercell of 96 atoms whose images lie 13.7 Å apart. There, at one mean-value k-point, away from Γ, VASP relaxed 65 defect structures with PBEsol, and then, with r²SCAN+rVV10, the best at each charge that the defect held. A relaxation stops, often at its first step in the second functional, once it is predicted to gain under 4 meV more in the first or 8 meV in the second, and that gain is counted. One that runs out of steps may have up to 50 meV left. The size correction (after Kumagai and Oba) uses a static permittivity of 5.4 to 9.5 by axis. Each of three sites of Ge had its own search through the charges. The numbers here are for the site Ge4, on which the defect costs least in r²SCAN+rVV10, to within 0.05 eV, at a charge of 0. Of the four sites that Ge has, only three were calculated.", "Aligned by the mean electrostatic potential, HSE06's valence-band top lies 0.29 eV below r²SCAN+rVV10's, and its conduction-band bottom 0.29 eV above r²SCAN+rVV10's, whose gap is 1.86 eV with the supercell's settings. Unless it is said below, a deep level stays put while those edges move, so its depth changes by that edge's shift.", "With r²SCAN+rVV10, VASP also relaxed the states that are stable or nearly so in a larger supercell, of 192 atoms whose images lie 18.3 Å apart, and corrected them likewise. That changed their energies by −0.06 eV at +1, −0.06 eV at 0, 0.00 eV at 0 with the hole trapped, −0.01 eV at 0 with the hole trapped in another way and −0.03 eV at −1. The results include those changes, while the structures, the relaxation that follows a capture and any other state's energy are the first cell's. Counting from the valence-band top, the first cell alone gave (+1/0) unsettled at 0.07 eV; (0/−1) at 0.62 eV.", "The level (+1/0) isn't settled, since if the localised hole comes out too deep, it comes out too near the valence band. The crossing (+1/−1) doesn't depend on that, and lies 0.36 eV above the valence-band top. At the level (0/−1) the hole is localised on a single Se (one with 1 Al and 1 Ge neighbours). Its energy is taken from the orbital that it empties, in the distorted cell with that orbital filled, since r²SCAN would spread it out, and moves with the valence-band top from r²SCAN to HSE06.", "At a charge of −1, it has 4 Se at 2.39 Å, where Ge had 4 Se at 2.36 Å. At a charge of +1, it has 4 Se at 2.31 to 2.58 Å, where Ge had 4 Se at 2.36 Å (of which 1 Se is now 2.96 Å away), and lies 1.3 Å off the site, and one Se atom has moved 1.0 Å towards the defect's site. At a charge of 0 the defect has the localised hole. 52% of its orbital is on one Se, with 24% in all on two more Se nearby. The first Se's bond to Ge, of 2.34 Å, lengthens by 0.05 Å, and its bond to Al, of 2.38 Å, lengthens by 0.07 Å.", "At a charge of 0 the defect can capture an electron from the conduction-band bottom, which frees 1.84 eV. The atoms then move, by 3.7 amu^½ Å in mass-weighted distance, and give 0.25 eV to phonons, so the emission peaks at 1.59 eV. Of that relaxation, 0.05 eV is the correction for the cell's size, mostly for the ions' polarisation beyond it. The motion and its forces are only those within the cell. By the forces that set off that motion, the phonons' mean energy is 29 meV, and so the Huang–Rhys factor is 8.5. That makes the band 0.20 eV wide at half its height in the cold, and 0.28 eV at 300 K. The two states' parabolas cross 2.6 eV up, which is the classical barrier to capture without light. Any error in HSE06's gap passes into these energies. Stiff modes rule the phonons' mean energy, so the Huang–Rhys factor is a lower bound. In our tests in GaN, this method's emission peaks were 0.15 to 0.9 eV too low.", "The levels on the other sites are only for information, and are from r²SCAN+rVV10's energies in the first supercell, counted from HSE06's valence-band top. On Ge1 it costs 0.03 eV more in mid-gap, and has (+1/0) unsettled at 0.37 eV; (0/−1) at 0.64 eV. On Ge2 it costs 0.08 eV more in mid-gap, and has (0/−1) at 0.66 eV.", "These numbers aren't settled, and are only for information. Counted from the valence-band top, the runs put the level (+1/0) at 0.12 eV.", "With the Fermi level less than 1.01 eV below the conduction-band bottom its energy is below zero, so it would form until it had pushed the Fermi level back.", "The charge 0 is stable by only 0.24 eV, which is within this method's error, so it may not be stable at all. This Al has no valence electron left to give once the defect's charge is −1, so at +1 the further holes are on the host's atoms, some of which may have formed a new bond. Only the nearest neighbours are listed, so longer bonds may be left out. An element's sites are numbered in the order in which the structure lists them. HSE06 often makes so wide a gap too narrow, by a few tenths of an eV or, in the widest, by over 2 eV, so levels may lie further from one edge or both than is given, and one just inside the true gap may be missed. The edges' error also passes into the formation energies of charged states, and of those with a shallow or localised carrier.", "The remaining notes are on the crystal's structure and ground state.", "The crystal lies 9 meV per atom above another structure of this formula, one from the Materials Project in space group I-42d, whose strongest bonds, judged by their lengths, form a three-dimensional network."]}, "run_times": {"this_property": ["Our DFT code, r²SCAN single point (48 atoms, 8 k-points): 43 s on 4 vCPUs (AMD EPYC 9R45).", "Our DFT code, r²SCAN single point (48 atoms, 36 k-points): 36 s on 16 vCPUs (AMD EPYC).", "Our DFT code, r²SCAN single point with band energies, 4 runs (48 atoms): from 37 s (8 k-points, bands at 10 k-points) to 62 s (8 k-points, bands at 27 k-points) on 16 vCPUs (Intel Xeon), summing to 3.1 min.", "Our DFT code, HSE06 single point with band energies (48 atoms, 4 k-points, bands at 2 k-points): 50 min on 32 vCPUs (AMD EPYC).", "Our DFT code, r²SCAN DFPT Γ-point phonons, permittivity and Born charges with their ground state (48 atoms, 12 k-points, 30-point k-mesh for the density and further k-points of its own for the field's response): 30 min on 16 vCPUs (Intel Xeon).", "pydefect, finite-size charge corrections, 93 runs: 2 to 7 s each on 4 vCPUs, summing to 4.4 min.", "Its runs, timed or not, include those on the perfect crystal, and any on an element, but not those behind its hull of competing phases."]}}